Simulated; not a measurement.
{"formula": "SrAu2Sb", "space_group": "Cmcm", "property": "optical response and colour of a metal", "method": {"name": "r²SCAN", "program": "dft", "known_error": "In our tests on 21 metals, its reflectance near 633 nm missed the measured one by 4 percentage points in the median, but by 19 to 28 in copper, TiN and AuAl₂, and in an earlier test by 38 in VN."}, "notes": ["The spectrum is that of independent particles, without local fields or spin–orbit coupling. The free electrons' damping isn't calculated, but taken as 0.1 eV. The transitions between bands are smeared by 0.1 eV, and their lifetimes, which would smooth peaks and dips, are left out.", "A reflectance is a flat surface's at normal incidence, and the colour is that of its mirror reflection in daylight. They and ε are means over polarisations. The film is free-standing and has that mean ε, and the sunlight is AM1.5G. The sphere is far smaller than the wavelength, and a value for a range is a mean over photon energy. The dip is the lowest clear local minimum from 390 to 750 nm, and its place is only rough.", "r²SCAN puts the filled d bands of Au too high, so any transitions from them begin too low, in a true metal by some tenths of an eV.", "The lowest plasmon is taken as the first energy at which ε₁ rises through zero with an ε₂ under 2, or under 5 if that zero is sharp. The strongest peak of energy loss can lie far higher. Over 8 eV ε₁ often grazes zero, so the plasmon can be many eV wide, and another zero could have counted. Its energy hasn't been tested against measurement."], "structure": {"cell": {"a": 4.613, "b": 11.528, "c": 7.288}, "sites": [["Sr", "4c", 0, 0.0718, 0.25], ["Au", "8f", 0, 0.3826, 0.0558], ["Sb", "4c", 0, 0.782, 0.25]], "relaxed_in": "r²SCAN", "starting_structure": "a calculated one from the Alexandria database"}, "values": {"unscreened_plasma_energy_of_free_electrons_eV": 3.85, "least_unscreened_plasma_energy_over_polarisations_eV": 3.1, "polarisation_of_plasmon_and_onset": "along c", "lowest_plasmon_eV": 11.68, "interband_onset_eV": null, "reflectance_percent": {"450 nm": 55, "550 nm": 49, "633 nm": 47, "650 nm": 47}, "permittivity_at_633_nm": {"ε1": 7.3, "ε2": 16}, "dip_in_reflectance": {"wavelength_nm": 690, "reflectance_percent": 46}, "interband_ε2": {"0.5 eV": 16, "0.75 eV": 14, "1 eV": 17, "1.25 eV": 15, "1.5 eV": 19, "2 eV": 16, "3 eV": 13, "5 eV": 5.1}, "colour_CIELAB": {"L*": 76, "a*": -2, "b*": -5, "C*": 5}, "sunlight_absorbed_by_an_opaque_piece_percent": 49, "daylight_through_a_10_nm_film_percent": 23, "width_of_hyperbolic_range_eV": 0.0, "absorption_of_a_small_sphere_in_water_um2_per_um3": {"400 to 700 nm": 14, "700 to 1350 nm": 6.4}, "mean_interband_ε2_from_800_to_2500_nm": 16}, "ground_state": {"method": "r²SCAN", "program": "dft", "energy_above_hull_meV_per_atom": 112, "magnetic_order": "none"}, "notes_on_the_results": {"notes": ["The free electrons' plasma energy is 3.85 eV (4.2 along a, 3.1 along b and 4.2 along c). The plasmon is given for light polarised along c, where the crystal conducts best. That polarisation's ε₁ first rises through zero at 0.94 eV, but with an ε₂ of 11 that is too damped to count as a plasmon. The lowest zero that is sharp, or has little loss, is the plasmon at 11.68 eV.", "Up to 8 eV, the mean ε₂ of the transitions between bands has a local peak of 25 at 2.4 eV. For light polarised along c, the ε₂ of the transitions between bands is already over 1 at 0.3 eV, the lowest energy that is looked at, so no onset is given. A clear window, in which it stays under 1 just above the plasmon, is looked for only where the plasmon lies under 5 eV.", "At 633 nm, by axis, ε is 10 + 12i along a, −2.2 + 19i along b and 14 + 17i along c. Depending on the polarisation, it reflects 40% along a, 55% along b and 47% along c, a contrast of 16 points by the unrounded values.", "The absorption of a small sphere of it in water has no strong, clear peak between 0.5 and 5 eV, but rises to 88 μm² per μm³ by 5 eV. The sphere's plasmon needs ε₁ near −3.5 and a small ε₂.", "From 0.63 eV to 1.35 eV, ε₁ is negative for one polarisation and positive for another, and that is the widest of several such stretches. But to count as hyperbolic it has to be larger in size than ε₂ in both, and no such range is 0.05 eV wide. Within that stretch it comes nearest at 0.83 eV, where ε is −5.8 + 23i along a, 10 + 19i along b and −6.5 + 12i along c."]}, "run_times": {"this_property": ["r²SCAN single point with independent-particle optics (8 atoms, 288 k-points, 144-point k-mesh for the optics, 129 bands, k·p interpolation between the k-points): 1.9 min on 4 vCPUs (AMD EPYC)."]}}